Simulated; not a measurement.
{"formula": "C4H9Br3FMnN", "space_group": "P2_1", "property": "relaxed structure and formation energy", "method": {"name": "r²SCAN+rVV10", "program": "dft", "known_error": "On molecular and organic crystals with hydrogen in our tests, none with a Hubbard U, it put 14 formation energies 0.1 eV per atom below their measured enthalpies, and made volumes 5% too small, on average. Its competing phases and elements may have used any of our builds. Put on one zero, their energies agreed within 0.13 meV per atom in nine of ten, but about one magnetic run in fifty ended in another state."}, "notes": ["The hull is built from a list of measured and predicted phases of these elements, in the same method. Most of those were relaxed by a learned potential and then loosely by DFT, which in a few left the potential's cell as it was.", "In our tests the cohesive energies of 22 transition metals missed by 0.4 eV per atom on average, and a compound carries its elements' errors in proportion.", "The formation energy leaves out zero-point energy, which matters with so much hydrogen, and in our tests those of compounds rich in N–H bonds lay 0.06 to 0.19 eV per atom below their measured enthalpies.", "An organic compound can lie far above the hull and still keep, since its bonds change only over high barriers.", "The groups are judged by their atoms' distances, and leave out bonds to metals.", "A label such as H1 counts that element's sites, in the structure's order.", "Our list of phases has no other structure of this formula, so none was compared.", "Without a U, the gap in r²SCAN+rVV10 of a compound with moments on an open d shell can be several times too narrow.", "r²SCAN+rVV10 can choose the wrong magnetic order, or give one to a crystal that really has none."], "values": {"formation_energy_eV_per_atom": -0.527, "energy_above_hull_meV_per_atom": 99, "cohesive_energy_eV_per_atom": 3.97, "band_gap_eV": 3.39, "gap_is_direct": false, "least_direct_gap_eV": 3.41, "density_g_per_cm3": 2.82, "volume_Å3_per_atom": 11.92, "magnetic_order": "antiferromagnetic", "kind_of_order_is_decided_in_this_method": true, "net_moment_μB_per_formula_unit": 0.0, "covalent_groups_of_non_metals_per_formula_unit": {"C4H9FN": 1}, "dimensions_of_bonding": 1, "is_polar": true, "nearest_neighbours_Å": {"N–H": 1.03, "H–C": 1.09, "C–F": 1.41, "H–Br": 2.49, "Mn–Br": 2.65}, "neighbours": {"N": "2 H at 1.03 Å (106° apart) and 2 C at 1.51 and 1.52 Å (C–N–C 108°)", "H1": "1 N at 1.03 Å, facing 1 Br at 2.49 Å (N–H···Br 155°)", "H2, H3, H4, H5, H7, H8 and H9": "1 C at 1.09 Å", "H6": "1 N at 1.03 Å, facing 1 Br at 2.68 Å (N–H···Br 121°)", "Mn": "6 Br at 2.65 to 2.73 Å [MnBr₆ octahedron, angles 83 to 97°]", "C1 and C2": "2 H at 1.09 Å (110 to 111° apart), 1 N at 1.51 to 1.52 Å and 1 C at 1.51 to 1.52 Å (N–C–C 104°)", "C3": "1 H at 1.09 Å, 1 F at 1.41 Å and 2 C at 1.51 Å", "C4": "2 H at 1.09 Å (110° apart) and 2 C at 1.51 and 1.52 Å (C–C–C 102°)", "Br1": "1 H at 2.49 Å (bonded to another atom) and 2 Mn at 2.66 and 2.73 Å (Mn–Br–Mn 76°)", "Br2 and Br3": "2 Mn at 2.65 to 2.71 Å (76 to 78° apart)", "F": "1 C at 1.41 Å"}, "shortest_distances_of_other_pairs_Å": {"Mn–Mn": 3.33}, "lowest_mixture_of_other_formulas": [{"formula": "NH4Br", "space_group": "P-43m", "share_of_atoms": 0.316, "formation_energy_eV_per_atom": -0.6, "structure_is_from": "the Materials Project"}, {"formula": "CH4", "space_group": "I-43m", "share_of_atoms": 0.263, "formation_energy_eV_per_atom": -0.258, "structure_is_from": "the Materials Project"}, {"formula": "MnBr2", "space_group": "P-3m1", "share_of_atoms": 0.158, "formation_energy_eV_per_atom": -1.219, "structure_is_from": "the Materials Project"}, {"formula": "C", "share_of_atoms": 0.158}, {"formula": "HF", "space_group": "Cmc2_1", "share_of_atoms": 0.105, "formation_energy_eV_per_atom": -1.678, "structure_is_from": "our own calculations"}], "energy_above_that_mixture_meV_per_atom": 99}, "structure": {"cell": {"a": 7.779, "b": 6.657, "c": 9.37, "beta": 111.02}, "sites": [["N", "2a", 0.1187, -0.0042, 0.2276], ["H", "2a", 0.0028, 0.4204, 0.8261], ["H", "2a", 0.0558, 0.7314, 0.7584], ["H", "2a", 0.1029, 0.2982, 0.1517], ["H", "2a", 0.1456, 0.7772, 0.4019], ["H", "2a", 0.1848, 0.3992, 0.4527], ["H", "2a", 0.1963, 0.9784, 0.16], ["H", "2a", 0.3317, 0.0665, 0.6043], ["H", "2a", 0.3573, 0.869, 0.3922], ["H", "2a", 0.3607, 0.2881, 0.3983], ["Mn", "2a", 0.5007, 0.864, 0.9979], ["C", "2a", 0.0851, 0.2166, 0.2457], ["C", "2a", 0.2188, 0.909, 0.3852], ["C", "2a", 0.2212, 0.0788, 0.493], ["C", "2a", 0.2234, 0.2671, 0.4029], ["Br", "2a", 0.2094, 0.1221, 0.8889], ["Br", "2a", 0.3172, 0.6161, 0.1155], ["Br", "2a", 0.4025, 0.6125, 0.7565], ["F", "2a", 0.0533, 0.0737, 0.5176]], "relaxed_in": "r²SCAN+rVV10", "before_relaxation": {"source": "a calculated one from the Open Quantum Materials Database", "space_group": "P2_1", "cell": {"a": 7.728, "b": 6.635, "c": 9.492, "beta": 112.15}, "sites": [["N", "2a", 0.124, 0, 0.229], ["H", "2a", 0.001, 0.4301, 0.8355], ["H", "2a", 0.0477, 0.7389, 0.7536], ["H", "2a", 0.1196, 0.3085, 0.1657], ["H", "2a", 0.1226, 0.7748, 0.3909], ["H", "2a", 0.2025, 0.3913, 0.4683], ["H", "2a", 0.2107, 0.9847, 0.1685], ["H", "2a", 0.3381, 0.0427, 0.608], ["H", "2a", 0.3487, 0.842, 0.3941], ["H", "2a", 0.378, 0.2751, 0.415], ["Mn", "2a", 0.4991, 0.8675, 0.9961], ["C", "2a", 0.0966, 0.2203, 0.2543], ["C", "2a", 0.2114, 0.8995, 0.3832], ["C", "2a", 0.2254, 0.0657, 0.4967], ["C", "2a", 0.2362, 0.2587, 0.4148], ["Br", "2a", 0.2055, 0.1275, 0.8918], ["Br", "2a", 0.3186, 0.6199, 0.1147], ["Br", "2a", 0.3982, 0.6148, 0.7579], ["F", "2a", 0.0547, 0.0678, 0.5214]]}}, "notes_on_the_results": {"notes": ["DFT reaches this structure both by itself and after a learned potential has taken the relaxation's first steps. No distortion of lower symmetry was looked for, except any that an order of spins or orbitals brings, so the crystal may be unstable against one.", "Through its 6 Br, Mn shares faces with 2 Mn. That count leaves out N, C and F.", "The strongest bonds, judged by their lengths, form chains and separate C₄H₉NF groups, and the shortest contact between those is H–F at 2.29 Å. That joins two of one kind of part, and not parts of different kinds. Between atoms other than H it is C–F at 3.24 Å.", "The formation energy is relative to N₂ molecules, H₂ molecules, antiferromagnetic δ-Mn (lower in r²SCAN+rVV10 than its usual form), graphite, solid Br₂ and F₂ molecules.", "The band gap is indirect, from Γ to the zone-boundary point k = (0, 0.5, 0.5). The least direct gap lies at Γ. Here k is in the reciprocal axes of the conventional cell."]}, "run_times": {"relaxation_and_ground_state": ["The learned potential PET-OMat, first guess at the structure, which DFT may not use (38 atoms): 12 s on 4 vCPUs (Intel Xeon).", "r²SCAN+rVV10 single point, 19 runs (spin-polarised): from 5 s (38 atoms, 16 k-points, light settings) to 30 s (38 atoms, 24 k-points) on 16 vCPUs, summing to 5.0 min.", "r²SCAN+rVV10 relaxation, 5 runs (38 atoms, spin-polarised): from 10 s (18 k-points, 5 steps) to 2.1 min (100 k-points, 5 steps) on 16 vCPUs, summing to 3.4 min.", "r²SCAN+rVV10 single point with band energies, 3 runs (38 atoms, 100 k-points, spin-polarised): from 1.7 min (bands at 68 k-points) to 3.2 min (bands at 111 k-points) on 16 vCPUs (Intel Xeon), summing to 8.1 min.", "Together these used 4.4 vCPU-hours."]}}